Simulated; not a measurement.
{"formula": "CrPaSiO6", "space_group": "P-31c", "property": "altermagnetism and spin splitting", "method": {"name": "r²SCAN+U (U = 1 eV on Cr)", "program": "dft", "known_error": "Its classing of a given order agreed with a second analysis for all 137 antiferromagnets in our tests, and r²SCAN overstated the largest splitting by 40% in the one metal that we set against photoemission (Yang et al., arXiv:2405.12575)."}, "notes": ["These values belong to the calculated collinear order, which may well not be the real one, and another order would have others.", "In the calculated order, spins are opposed in all of the Cr–Cr pairs at 4.16 Å and in none at 5.15 Å. The real crystal's pattern can be another.", "The remaining notes are on the crystal's structure and ground state.", "Few compounds of Pa have been made, so a missing competing phase is likelier than usual.", "In our tests on oxides, the gap in r²SCAN with a U missed measured ones by 0.5 eV on average, and was about as often too wide as too narrow.", "r²SCAN+U can choose the wrong magnetic order, or give one to a crystal that really has none."], "caution": "Some of these results are doubtful; see the notes after them.", "values": {"is_altermagnet": true, "largest_spin_moment_within_a_sphere_μB": 2.51, "wave_type": "g", "mean_splitting_in_the_top_1_eV_of_filled_states_eV": 0.018, "mean_splitting_in_the_bottom_1_eV_of_empty_states_eV": 0.009, "largest_splitting_in_those_filled_states_eV": 0.147, "is_clearly_below_other_sorts_of_order": false, "best_other_order_less_best_altermagnet_meV_per_magnetic_atom": 0.4}, "structure": {"cell": {"a": 5.149, "c": 8.323}, "sites": [["Cr", "2b", 0, 0, 0], ["Pa", "2c", "1/3", "2/3", 0.25], ["Si", "2d", "2/3", "1/3", 0.25], ["O", "12i", 0.0553, 0.365, 0.6285]], "relaxed_in": "r²SCAN+U (U = 1 eV on Cr)", "starting_structure": "a calculated one from the Alexandria database"}, "ground_state": {"method": "r²SCAN+U", "program": "dft", "energy_above_hull_meV_per_atom": 321, "magnetic_order": "antiferromagnetic"}, "notes_on_the_results": {"notes": ["It is an altermagnet, of g-wave type. No translation or inversion takes one spin's atoms to the other's, but a twofold rotation does. So the two spins' bands are split, with a sign that changes across four surfaces through Γ. Of the orders that were searched, the best that isn't an altermagnet lies within 0.5 meV per Cr of it, which is too close to rank. That compares the best order of each sort on the structure and k-points of the search's rougher runs, and so leaves out what each gains by relaxing. An order that alternates from cell to cell is no altermagnet. For each of the 3 distinct ways to double the cell, the one that is most like this order was also run, with no atom moved from this order's own relaxed structure. The lowest of those, which alternates across the (001) planes, lies within 0.5 meV per Cr of it, which is too close to rank. The energy that is given for the best other order counts the lowest of the doubled cells too.", "The splittings leave out spin–orbit coupling, and are between each band and the same band of the other spin at its k-point. A mean splitting is over a mesh of 1,009 k-points that is skewed to keep off the planes where symmetry allows no splitting. The largest splitting found in the top 1 eV of the filled states is 0.15 eV, between −1.14 and −0.99 eV from the valence top, at a point near k = (0.39, −0.05, 0.29). Bands are paired in order of energy, which understates a splitting where they cross. Here k is in the reciprocal axes of the conventional cell."]}, "run_times": {"this_property": ["r²SCAN+U single point with band energies, 2 runs (18 atoms, 245 k-points, bands at 252 k-points, spin-polarised): 49 to 52 s each on 16 vCPUs (Intel Xeon).", "r²SCAN+U single point, 4 runs (spin-polarised): from 16 s (18 atoms, 144 k-points) to 95 s (36 atoms, 72 k-points) on 16 vCPUs (Intel Xeon), summing to 3.4 min.", "Together these used 81 vCPU-minutes."]}}